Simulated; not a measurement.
{"formula": "Sr4PdCu3", "space_group": "Pmm2", "property": "plasma frequency and Fermi velocity", "method": {"name": "r²SCAN", "program": "The DFT code and BoltzTraP2 26.3.1", "known_error": "In our tests on 28 metals, its plasma frequencies missed the measured ones by 13% in the median and were mostly too high, most of all in the magnets Fe and FeSn, at 1.7 and 2.6 times the measured."}, "notes": ["BoltzTraP2 interpolated the bands from 2700 irreducible k-points. The sums over the Fermi surface are at 300 K, without spin–orbit coupling. The plasma frequency is Drude's, unscreened. All electrons are taken to have one mean free path λ, which isn't calculated. Correlations that make electrons heavier are left out."], "values": {"plasma_frequency_eV": 3.59, "rms_fermi_velocity_1e5_m_per_s": 5.54, "resistivity_times_mean_free_path_1e-16_ohm_m2": 22.3, "lowest_plasma_frequency_eV": 2.49, "highest_plasma_frequency_eV": 4.47, "resistivity_times_mean_free_path_along_best_axis_1e-16_ohm_m2": 14.9, "resistivity_times_mean_free_path_along_worst_axis_1e-16_ohm_m2": 42.8}, "structure": {"cell": {"a": 4.395, "b": 4.408, "c": 11.588}, "sites": [["Sr", "1a", 0, 0, 0], ["Sr", "1b", 0, 0.5, 0.2828], ["Sr", "1c", 0.5, 0, 0.5093], ["Sr", "1d", 0.5, 0.5, 0.782], ["Pd", "1a", 0, 0, 0.7049], ["Cu", "1b", 0, 0.5, 0.5847], ["Cu", "1c", 0.5, 0, 0.1916], ["Cu", "1d", 0.5, 0.5, 0.0922]], "relaxed_in": "r²SCAN", "starting_structure": "a calculated one from the Alexandria database"}, "ground_state": {"method": "r²SCAN", "program": "dft", "energy_above_hull_meV_per_atom": 26, "magnetic_order": "none"}, "notes_on_the_results": {"notes": ["The plasma frequency is 4.47 eV along b, 3.55 along a and 2.49 along c, with a root mean square of 3.59. On their own k-mesh, these sums have 0.45 states per eV and atom at the Fermi level.", "The resistivity times λ is 14.9 × 10⁻¹⁶ Ω m² along b, 22.8 along a and 42.8 along c, with a harmonic mean of 22.3."]}, "run_times": {"this_property": ["r²SCAN single point with band energies (8 atoms, 196 k-points, bands at 72 k-points): 53 s on 4 vCPUs (AMD EPYC).", "r²SCAN single point with band energies, 9 runs (8 atoms, 196 k-points): from 13 s (bands at 180 k-points) to 42 s (bands at 1,350 k-points) on 16 vCPUs (AMD EPYC), summing to 4.1 min.", "BoltzTraP2, band interpolation and Boltzmann transport, 5 runs (8 atoms, 4 bands): from 4 s (72 irreducible k-points) to 39 s (2,700 irreducible k-points) on 4 vCPUs (Intel Xeon), summing to 58 s.", "Together these used 72 vCPU-minutes."]}}